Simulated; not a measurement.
{"formula": "SrLaPd4", "space_group": "F-43m", "property": "electric field gradients and quadrupole couplings", "method": {"name": "r²SCAN", "program": "our DFT code", "known_error": "In our tests on 74 crystals, 83 quadrupole couplings of various elements lay typically 10% from the measured ones, and within 25% four times in five, though small ones can be far off."}, "notes": ["The gradients are for atoms at rest. Vzz is the tensor's principal value of largest size. A coupling is the size of eQVzz/h, for the isotope's tabulated quadrupole moment Q (Stone, IAEA, INDC(NDS)-0833, 2021).", "The gradient at Pd is what is left of large parts that cancel. In our repeats of gradients over 0.3 × 10²¹ V/m² that passed our other checks, our DFT code's and VASP's sizes differed by over a quarter at 3 of 36 sites of Pd and 12 of 55 of Pt."], "structure": {"cell": {"a": 7.838}, "sites": [["Sr", "4a", 0, 0, 0], ["La", "4c", 0.25, 0.25, 0.25], ["Pd", "16e", 0.625, 0.625, 0.625]], "relaxed_in": "r²SCAN", "starting_structure": "a calculated one from the Alexandria database"}, "values": {"sites": {"Sr": {"Vzz_1e21_V_per_m2": 0.0}, "La": {"Vzz_1e21_V_per_m2": 0.0}, "Pd": {"Vzz_1e21_V_per_m2": -12.0, "asymmetry": 0.0, "Vzz_axis": "along ⟨111⟩", "isotope": "105Pd", "quadrupole_coupling_size_MHz": 192, "highest_NQR_line_MHz": 57.5}}}, "ground_state": {"method": "r²SCAN", "program": "our DFT code", "energy_above_hull_meV_per_atom": 24, "magnetic_order": "none"}, "notes_on_the_results": {"notes": ["Among the atoms of Pd, Vzz lies along 4 different directions.", "By Löwdin's projections, Pd's d orbitals hold 9.34 electrons, and dxy + dx²−y² − (dxz + dyz)/2 − dz² is +0.04, with z along the axis of Vzz. These counts move charge from anions to cations, so they compare only between sites with like neighbours, and to about 0.03 electron. A positive imbalance makes Vzz more positive, but uneven p orbitals, which aren't counted, often outweigh it."]}, "run_times": {"this_property": ["Our DFT code, r²SCAN single point with electric field gradients, 2 runs (6 atoms): 15 s (12×12×12 k-mesh) and 22 s (15×15×15 k-mesh) on 4 vCPUs (AMD EPYC).", "Our DFT code, r²SCAN single point (6 atoms, 9×9×9 k-mesh): 10 s on 4 vCPUs (AMD EPYC).", "Together these used 3.1 vCPU-minutes."]}}